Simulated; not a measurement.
{"formula": "K4ReO5", "space_group": "I4", "property": "magnetic ordering temperature, exchange couplings and magnons", "method": {"name": "r²SCAN fit to collinear orders' energies, with a classical Monte Carlo", "program": "The DFT code and UppASD 6.0.2", "known_error": "On insulators in our tests, it came within a quarter of the measured ordering temperature for 8 of 17, and was mostly too high."}, "notes": ["The couplings are from the energies of collinear orders, with the relaxed crystal held. 12 runs were made, in cells of up to 40 atoms. The k-meshes have 24 to 72 points.", "The Curie–Weiss temperature is much rougher than an ordering temperature, and can have the wrong sign where couplings compete.", "A coupling's neighbours are the number of such pairs that an atom of its first site has, on average.", "With the same couplings, quantum spins S would have mean-field and Curie–Weiss temperatures (S + 1)/S times as large as these classical ones.", "The values leave out spin–orbit coupling.", "The remaining notes are on the crystal's structure and ground state.", "The magnetic orders were compared without spin–orbit coupling, which is strong on Re, and can change which is lowest.", "r²SCAN can choose the wrong magnetic order, or give one to a crystal that really has none."], "caution": "The crystal's structure or ground state is in some doubt; see the notes after the results.", "values": {"curie_temperature_K": 6.2, "mean_field_temperature_K": 7.8, "curie_weiss_temperature_K": 7.8, "model_keeps_the_order": true, "magnon_bandwidth_meV": 5.8, "spin_wave_stiffness_meV_Å2": 27, "exchange_stiffness_pJ_per_m": 0.06, "mean_spins_with_what_they_induce_μB": {"Re": 1.0}, "chief_couplings": [{"pair": "Re–Re", "distance_Å": 6.26, "neighbours": 8, "J_meV": 0.18}, {"pair": "Re–Re", "distance_Å": 7.89, "neighbours": 4, "J_meV": 0.14}]}, "structure": {"cell": {"a": 7.892, "c": 5.659}, "sites": [["K", "8c", 0.0945, 0.3018, 0], ["Re", "2a", 0, 0, 0.4541], ["O", "2a", 0, 0, 0.1428], ["O", "8c", 0.0742, 0.2208, 0.5418]], "relaxed_in": "r²SCAN", "starting_structure": "a calculated one from the Alexandria database"}, "ground_state": {"method": "r²SCAN", "program": "dft", "energy_above_hull_meV_per_atom": 50, "magnetic_order": "ferromagnetic"}, "notes_on_the_results": {"notes": ["They are fitted to E = −Σ J e·e over pairs of unit vectors, so a positive J favours parallel spins. There are 3 couplings, out to 7.9 Å, which take in those of longer bonds. Of the couplings, 1 is too small to tell from none, and taken as none. The fit misses the energies by 0.01 meV per spin, where those energies span 1.5 meV per spin.", "All of one atom's couplings add up to: Re +2.02 meV.", "In the model this order is stable against every small turn, so no spiral, canting or other order lies lower.", "The magnons are from linear spin-wave theory without anisotropy. Their stiffness is the geometric mean of three principal values that run from 12 to 40 meV Å².", "The remaining notes are on the crystal's structure and ground state.", "Without a U, the gap in r²SCAN of a compound with moments on an open d shell can be several times too narrow."]}, "run_times": {"this_property": ["r²SCAN single point, 10 runs (spin-polarised): from 14 s (20 atoms, 48 k-points) to 48 s (40 atoms, 36 k-points) on 16 vCPUs (Intel Xeon), summing to 4.4 min.", "r²SCAN single point, 2 runs (20 atoms, 48 k-points, spin-polarised): 35 to 53 s each on 4 vCPUs (Intel Xeon).", "UppASD, classical Heisenberg Monte Carlo temperature scan with the model's ground state and spin waves (1 spin and 6 couplings per cell, supercells of some thousands of spins): 21 s on 16 vCPUs (AMD EPYC).", "Together these used 82 vCPU-minutes."]}}